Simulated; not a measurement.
{"formula": "AgGaS2", "space_group": "I-42d", "property": "point defect", "of": {"defect": "Sr on Ag's site"}, "method": {"name": "HSE06 supercell at one k-point, with the atoms relaxed from where r²SCAN left them after a search in PBEsol, and corrected for its size, with r²SCAN's changes of energy in a larger supercell of 96 atoms", "program": "VASP 6.6.1, with our DFT code for the band gap and the permittivities, and pydefect 0.10.1 for the correction", "known_error": "Twenty donors' levels were 0.13 eV from measured ones on average, but the eight deeper than 0.1 eV were 0.3 off and the worst 1.2; those tests had no larger supercell and no relaxation in the hybrid."}, "notes": ["Charges from +1 to −1 were calculated, in a supercell of 48 atoms whose images lie 10.5 Å apart. There, at one mean-value k-point, away from Γ, VASP relaxed 13 defect structures with PBEsol, and then, with r²SCAN, the best at each charge that the defect held. A relaxation stops, often at its first step in the second functional, once it is predicted to gain under 4 meV more in the first or 8 meV in the second, and that gain is counted. One that runs out of steps may have up to 50 meV left. The size correction (after Kumagai and Oba) uses a static permittivity of 9.0 to 9.1 by axis.", "Only the nearest neighbours are listed, so longer bonds may be left out.", "A shallow level's depth isn't the hybrid's own, since the model takes its mass and permittivity from the study in r²SCAN.", "The remaining notes are on the crystal's structure and ground state.", "r²SCAN puts Cu's and Ag's filled d levels too high, so such a compound's gap is typically 0.6 to 1.1 eV too narrow, and can close."], "caution": "Some of these results are doubtful; see the notes after them.", "structure": {"cell": {"a": 5.756, "c": 10.392}, "sites": [["Ag", "4a", 0, 0, 0], ["Ga", "4b", 0, 0, 0.5], ["S", "8d", 0.2893, 0.25, 0.125]], "relaxed_in": "r²SCAN", "starting_structure": "a calculated one from the Materials Project"}, "values": {"host_band_gap_eV": 2.28, "stable_charges": [1, 0], "transition_levels": [{"charges": "+1/0", "above_valence_band_eV": 2.25, "below_conduction_band_eV": 0.03, "kind": "shallow donor"}]}, "ground_state": {"method": "r²SCAN", "program": "our DFT code", "energy_above_hull_meV_per_atom": 0, "magnetic_order": "none"}, "notes_on_the_results": {"notes": ["VASP then relaxed the perfect cell and three of the defect's structures in HSE06, on the same lattice. The perfect cell's atoms moved by up to 0.01 Å, which gained 0.01 eV, and the defect's structures were given the same moves beforehand. The valence-band top is the perfect cell's highest level, moved by r²SCAN's step from its k-point to the true top. The gap of 2.28 eV is HSE06's by our DFT code on r²SCAN's structure, plus the 0.03 eV by which relaxing widened it at the cell's k-point.", "With r²SCAN, VASP also relaxed the states that are stable or nearly so in a larger supercell, of 96 atoms whose images lie 13.2 Å apart, and corrected them likewise. That changed their energies by +0.02 eV at +1. HSE06 wasn't run in that cell, and its energies at those charges are given the same changes.", "As the Fermi level rises through the gap, the defect's charge goes from +1 to 0. (+1/0) is shallow: no deeper state of its electron was found, and a hydrogen-like model with a calculated band mass of 0.19 free-electron masses binds it by roughly 0.032 eV. No negative state was found to be stable in the gap (though the crossing (+1/−1) lies only 0.50 eV inside the conduction band).", "Counting from the valence-band top, the study from r²SCAN's energies, in HSE06's gap of 2.25 eV on r²SCAN's structure, has (+1/0) shallow, about 0.032 eV from the conduction-band bottom by a hydrogen-like model.", "At a charge of +1, it has 4 S at 2.79 Å, where Ag had 4 S at 2.56 Å.", "In HSE06 some of the charge is in a band at a charge of 0, so that state is left out.", "The defect's own relaxation in HSE06 gained 0.01 eV at +1 and 0.04 eV at −1.", "At a charge of −1 the extra electrons spread widely from each of the search's usual starting structures that settled in PBEsol, whose conduction band lies too low. So four distorted starting structures were relaxed again at a k-point where that band lies 0.58 eV higher. The lowest structure that kept those electrons localised was relaxed in r²SCAN at the usual k-point, and kept them there too.", "These further numbers aren't settled. A state at a charge of 0 isn't counted, since some of the charge is in a band. If it is counted, then by HSE06's own states, at +1, 0 and −1, (+1/0) lies 0.59 eV inside the conduction band. The energy of so spread an electron depends on the cell. At its one k-point, the perfect crystal's lowest empty level lies 0.93 eV above the conduction-band bottom, and the electron gains up to 0.13 eV by exchange with itself.", "The remaining notes are on the crystal's structure and ground state.", "The crystal's relaxation began in space group Cc with 8 atoms in the primitive cell, and ended within 0.03 Å of the higher symmetry of space group I-42d."]}, "run_times": {"this_property": ["Our DFT code, r²SCAN single point, 2 runs (8 atoms): 5 s (60 k-points) and 11 s (245 k-points) on 4 vCPUs (AMD EPYC).", "Our DFT code, HSE06 single point with band energies (8 atoms, 60 k-points, bands at 5 k-points): 75 s on 16 vCPUs (AMD EPYC).", "Our DFT code, r²SCAN single point with band energies (8 atoms, 5×5×5 k-mesh, bands at 4 k-points): 12 s on 4 vCPUs (AMD EPYC).", "Our DFT code, r²SCAN DFPT Γ-point phonons, permittivity and Born charges with their ground state (8 atoms, 100 k-points, further k-points of its own for the field's response): 51 s on 16 vCPUs (AMD EPYC).", "pydefect, finite-size charge corrections, 17 runs: 2 to 3 s each on 4 vCPUs, summing to 41 s.", "Its runs, timed or not, include those on the perfect crystal, and the semilocal search for the defect's structures."]}}